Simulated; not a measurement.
{"material": "amorphous SiO₂/largely crystalline HfO₂ with an oxide layer of Pr, at 3.6×10¹⁴ cations/cm²", "family": "thinner and thicker dipole layers between amorphous silica and largely crystalline hafnia", "design": {"dopant": "Pr", "codopant": null, "share": 50, "cations": 4}, "added_cations_1e14_per_cm2": {"Pr": 3.63}, "method": "Learned potentials made this structure. NEP89 quenched the two films, and PET-MAD relaxed them, and then, with every mass set to 25 u, melted the middle of the stack at 5000 K, held it at 3200 K for 4.5 ps, cooled it to 1400 K in 9 ps and then to 100 K, and relaxed it. r²SCAN in our DFT code at 500 eV (PAW, Γ point, dipole correction) then relaxed it for up to 12 steps, towards 0.12 eV/Å. Atoms tagged 0 stayed where the potentials put them, and those tagged 2 moved as one body. The undoped stacks' and crystalline oxides' values were calculated beforehand in our DFT code, with the same PAW files. A threshold shift is the vacuum step of a blank, which is the same stack with a layer of HfO₂, less this stack's. The learned potential is poor for open 4f shells, so it melted La in place of Pr, and only the DFT relaxation tells the two apart. There Pr is trivalent, with its 4f electrons held in the core, so their levels are left out of the gap. The blank's layer has as many cations as this one. What HSE06 adds to the blank is taken from a blank with eight. No cell was tested for whether bonds still join the silica to the hafnia.", "check_against_measurements": "At this dose the method failed its check. With La, Al and Y, mean shifts from the blank were 0.165 V off, where predicting no shift gives 0.166, though the three came out in the measured order. From the stack with no layer, which wasn't the check's zero, they were 0.05 V off. The measured values were interpolated or scaled from other doses, and the other elements and quantities are unchecked at this one. No measured shift was compared for Pr.", "limits": "There is no silicon channel, gate metal or fixed charge, and the layer was put at the interface by hand. The potentials have no explicit long-range electrostatics. PET-MAD's energies favour large dipoles more than r²SCAN's do, so it probably exaggerates differences between layers. The slab's free faces can set its gap. The melt's height is fixed by an assumed volume for each oxide, which the added thickness mostly repeats.", "note": "This is one small glass. Its step scatters from glass to glass by 0.6 to 1.2 V, depending on the layer, so only the mean of many is a prediction. A state's shares are as our DFT code divides it among the atoms, and another division would give other shares.", "caution": "Some of these results are doubtful; see the notes after them.", "zero_of_the_shifts": "The blank only adds HfO₂ to HfO₂, which should shift nothing, yet its vacuum step lies 0.21 ± 0.05 V from that of the stack with no layer, for an unknown cause. So the zero of these shifts is unsure by about that much, and those from the blank were mostly more negative than the measured ones.", "threshold_shift_of_all_cells_V": {"mean": -0.309, "standard_error": 0.072, "cells": 127, "mean_from_the_stack_with_no_layer": -0.095}, "r2SCAN": {"vacuum_step_hafnia_less_silica_eV": -0.543, "slab_gap_eV": 3.786, "highest_filled_state_shares": {"O": 0.95, "Si": 0.01, "Hf": 0.04, "Pr": 0.01}, "lowest_empty_state_shares": {"O": 0.49, "Si": 0.04, "Hf": 0.27, "Pr": 0.21}, "threshold_shift_V": -1.309, "largest_force_left_eV_per_angstrom": 0.278, "dopants": {"Pr": {"effective_coordination_number": 4.48, "oxygen_bond_angstrom": 2.345, "share_of_its_oxygens_on_Si": 0.47, "share_of_its_oxygens_on_Hf": 0.59}}, "Si_O_Si_bridges": 42, "oxygens_on_one_Si": 12, "O_O_bonds": 0}, "structure_from_the_learned_potentials": {"cell_angstrom": [10.5, 10.5, 28.0], "elements": "O O O O Si O Si O O O O O Si O O Si Si Si O Si Si O O O Si O Si O O Si O O O Si O O O O O Si Si O O Si O O O O O Si Si O O O O O O Si Si O Si O O O Si Si O O Si O O Si O O Hf Hf O O O O O O O O O Hf Hf O Hf O Hf Hf Hf Hf O O Hf O Hf O O O O O O O O Hf Hf O Hf Hf Hf O O O Hf O O O O O O Hf O Hf O O O O O O Hf Hf O O O Hf O O O O Hf Hf O Pr Pr Pr O O O O Pr O", "tags": "1011000011011110101110010000111011011111000100010111010000001110010100101121121211222112121112222122121112122222112222212112111112122121111222121111111111", "positions_angstrom": [[3.183, 7.404, 10.782], [8.443, 6.073, 7.81], [7.054, 5.481, 11.966], [4.801, 9.341, 11.641], [9.724, 2.888, 8.292], [2.887, 0.908, 7.996], [4.263, 3.494, 6.964], [10.034, 6.24, 5.8], [1.055, 9.163, 9.912], [5.966, 2.382, 13.561], [4.219, 4.968, 6.297], [9.222, 6.399, 10.418], [3.438, 1.838, 9.235], [5.416, 6.256, 10.018], [6.754, 10.0, 14.584], [7.697, 0.242, 5.821], [2.083, 3.038, 11.765], [8.454, 5.959, 6.177], [8.467, 1.658, 12.053], [4.95, 3.445, 12.911], [5.967, 8.756, 15.264], [3.634, 6.554, 8.159], [2.22, 6.694, 5.994], [0.688, 2.122, 12.158], [1.938, 1.7, 6.91], [7.77, 4.581, 5.587], [6.352, 8.117, 6.081], [4.83, 7.526, 5.936], [8.143, 7.882, 12.518], [5.051, 9.867, 10.089], [7.398, 4.568, 9.627], [3.028, 2.708, 6.208], [8.917, 8.894, 9.086], [8.775, 5.38, 9.239], [8.655, 2.882, 7.104], [9.645, 1.924, 9.707], [3.579, 7.481, 13.347], [2.222, 9.481, 12.216], [2.376, 2.31, 10.331], [9.874, 1.544, 11.309], [7.491, 9.409, 8.464], [9.236, 10.458, 5.378], [0.541, 7.594, 7.895], [0.79, 9.238, 11.494], [6.641, 9.567, 5.349], [3.904, 3.24, 8.556], [10.012, 4.357, 8.926], [6.688, 9.867, 9.851], [6.643, 8.289, 7.664], [4.179, 7.178, 9.523], [6.227, 5.0, 10.695], [4.486, 8.744, 9.106], [7.672, 0.173, 7.455], [10.141, 10.383, 11.66], [0.144, 10.117, 7.662], [0.609, 8.67, 5.494], [5.844, 3.1, 6.793], [0.024, 8.908, 8.743], [0.727, 7.261, 6.295], [7.322, 1.73, 5.269], [9.377, 6.959, 11.951], [1.549, 4.491, 12.06], [5.277, 3.841, 11.301], [1.306, 0.767, 5.737], [0.179, 10.134, 6.032], [3.454, 8.376, 12.07], [0.671, 2.4, 7.71], [0.231, 7.84, 12.025], [3.73, 6.478, 6.561], [7.495, 7.1, 5.535], [4.575, 0.885, 9.914], [7.357, 3.101, 6.175], [2.502, 2.33, 15.267], [3.429, 2.811, 12.691], [7.3, 7.166, 22.303], [0.842, 3.513, 18.494], [7.873, 3.393, 17.646], [8.448, 1.916, 22.731], [5.305, 3.237, 16.752], [8.774, 3.667, 20.918], [5.19, 1.978, 19.083], [1.924, 9.156, 18.621], [3.198, 5.412, 22.728], [0.8, 3.663, 20.725], [0.761, 8.915, 22.683], [3.44, 8.633, 17.3], [0.59, 0.164, 18.59], [8.449, 8.914, 22.731], [6.09, 3.819, 18.529], [6.049, 3.668, 20.718], [7.419, 6.043, 13.746], [3.506, 2.243, 16.945], [0.606, 7.349, 18.418], [7.3, 3.666, 22.304], [3.204, 8.919, 22.727], [6.008, 8.917, 22.672], [4.64, 8.918, 21.198], [5.134, 4.863, 13.842], [9.892, 8.916, 21.209], [3.203, 1.916, 22.727], [7.316, 0.411, 17.321], [3.519, 3.666, 20.91], [2.471, 5.356, 14.984], [6.087, 7.381, 14.363], [10.181, 1.94, 19.138], [3.524, 7.166, 20.918], [1.908, 7.356, 16.961], [4.639, 1.918, 21.197], [7.303, 0.164, 22.304], [0.759, 1.917, 22.686], [9.891, 1.917, 21.21], [2.053, 3.664, 22.308], [5.822, 0.09, 18.575], [9.444, 5.853, 13.145], [8.772, 7.169, 20.913], [6.003, 5.417, 22.675], [2.053, 7.166, 22.308], [6.05, 7.164, 20.716], [0.802, 7.169, 20.724], [4.938, 5.412, 19.128], [3.523, 0.169, 20.911], [4.66, 8.792, 18.97], [9.449, 7.23, 17.167], [2.058, 0.165, 22.309], [10.38, 5.407, 18.962], [5.96, 7.126, 18.521], [8.044, 4.976, 15.321], [0.062, 4.12, 16.748], [2.734, 3.632, 18.147], [0.756, 5.42, 22.676], [4.361, 8.92, 15.454], [8.446, 5.419, 22.727], [4.637, 5.415, 21.2], [4.07, 6.32, 14.893], [6.007, 1.919, 22.671], [1.612, 1.418, 17.488], [10.063, 10.227, 16.862], [8.864, 5.144, 17.171], [7.333, 5.719, 18.364], [8.776, 0.166, 20.918], [0.802, 0.165, 20.728], [6.051, 0.165, 20.718], [8.443, 9.118, 17.503], [9.887, 5.419, 21.203], [7.176, 8.872, 19.002], [7.409, 10.221, 12.431], [7.366, 2.261, 15.53], [0.776, 0.929, 15.145], [6.775, 8.271, 16.612], [4.568, 6.885, 16.958], [9.63, 2.211, 14.845], [9.893, 8.933, 19.083], [0.644, 4.396, 14.245], [4.183, 0.258, 17.318]]}, "structure_after_r2SCAN": {"cell_angstrom": [10.5, 10.5, 28.0], "elements": "O O O O Si O Si O O O O O Si O O Si Si Si O Si Si O O O Si O Si O O Si O O O Si O O O O O Si Si O O Si O O O O O Si Si O O O O O O Si Si O Si O O O Si Si O O Si O O Si O O Hf Hf O O O O O O O O O Hf Hf O Hf O Hf Hf Hf Hf O O Hf O Hf O O O O O O O O Hf Hf O Hf Hf Hf O O O Hf O O O O O O Hf O Hf O O O O O O Hf Hf O O O Hf O O O O Hf Hf O Pr Pr Pr O O O O Pr O", "tags": "1011000011011110101110010000111011011111000100010111010000001110010100101121121211222112121112222122121112122222112222212112111112122121111222121111111111", "positions_angstrom": [[3.231, 7.342, 10.848], [8.443, 6.073, 7.81], [7.052, 5.509, 11.799], [4.745, 9.331, 11.645], [9.724, 2.888, 8.292], [2.887, 0.908, 7.996], [4.263, 3.494, 6.964], [10.034, 6.24, 5.8], [1.051, 9.162, 9.908], [5.894, 2.671, 13.47], [4.219, 4.968, 6.297], [9.181, 6.435, 10.368], [3.391, 1.862, 9.252], [5.472, 6.329, 9.895], [6.838, 10.226, 14.481], [7.697, 0.242, 5.821], [1.994, 3.147, 11.728], [8.454, 5.959, 6.177], [8.464, 1.756, 12.022], [4.882, 3.664, 12.724], [5.672, 9.213, 15.014], [3.634, 6.554, 8.159], [2.22, 6.694, 5.994], [0.654, 2.153, 12.13], [1.938, 1.7, 6.91], [7.77, 4.581, 5.587], [6.352, 8.117, 6.081], [4.83, 7.526, 5.936], [7.893, 8.109, 12.18], [4.971, 9.863, 10.087], [7.399, 4.526, 9.518], [3.028, 2.708, 6.208], [8.912, 8.908, 9.089], [8.773, 5.374, 9.222], [8.655, 2.882, 7.104], [9.613, 1.919, 9.666], [3.32, 7.54, 13.478], [2.176, 9.495, 12.172], [2.299, 2.373, 10.299], [9.85, 1.59, 11.265], [7.491, 9.409, 8.464], [9.236, 10.458, 5.378], [0.541, 7.594, 7.895], [0.741, 9.283, 11.479], [6.641, 9.567, 5.349], [3.904, 3.24, 8.556], [10.012, 4.357, 8.926], [6.611, 9.884, 9.805], [6.643, 8.289, 7.664], [4.159, 7.193, 9.523], [6.227, 5.03, 10.541], [4.38, 8.77, 9.095], [7.672, 0.173, 7.455], [10.116, 10.45, 11.611], [0.144, 10.117, 7.662], [0.609, 8.67, 5.494], [5.844, 3.1, 6.793], [0.024, 8.908, 8.743], [0.727, 7.261, 6.295], [7.322, 1.73, 5.269], [9.169, 7.13, 11.849], [1.387, 4.585, 11.937], [5.227, 3.901, 11.1], [1.306, 0.767, 5.737], [0.179, 10.134, 6.032], [3.388, 8.356, 12.14], [0.671, 2.4, 7.71], [0.072, 7.934, 12.004], [3.73, 6.478, 6.561], [7.495, 7.1, 5.535], [4.5, 0.892, 9.964], [7.357, 3.101, 6.175], [1.931, 2.977, 14.813], [3.393, 2.993, 12.566], [6.666, 8.084, 21.916], [0.242, 4.376, 18.15], [7.264, 4.236, 17.414], [7.814, 2.835, 22.344], [4.566, 4.558, 16.33], [8.14, 4.586, 20.531], [4.578, 2.902, 18.613], [1.334, 10.085, 18.067], [2.564, 6.331, 22.341], [0.166, 4.582, 20.338], [0.127, 9.834, 22.296], [2.92, 9.449, 16.779], [-0.015, 1.074, 18.183], [7.816, 9.833, 22.344], [5.476, 4.748, 18.188], [5.415, 4.587, 20.331], [6.993, 6.437, 13.474], [2.881, 3.182, 16.544], [0.06, 8.259, 18.015], [6.667, 4.584, 21.917], [2.57, 9.838, 22.34], [5.374, 9.836, 22.285], [4.006, 9.837, 20.811], [5.01, 5.153, 13.514], [9.258, 9.835, 20.822], [2.569, 2.835, 22.34], [6.641, 1.232, 16.877], [2.886, 4.584, 20.523], [2.252, 5.552, 15.201], [5.738, 7.836, 14.133], [9.55, 2.823, 18.754], [2.89, 8.085, 20.531], [1.362, 8.178, 16.548], [4.005, 2.836, 20.81], [6.669, 1.083, 21.917], [0.125, 2.836, 22.299], [9.257, 2.836, 20.823], [1.419, 4.583, 21.921], [5.163, 0.985, 18.157], [9.115, 6.176, 13.15], [8.139, 8.088, 20.526], [5.369, 6.335, 22.288], [1.419, 8.084, 21.922], [5.416, 8.083, 20.329], [0.168, 8.087, 20.337], [4.297, 6.329, 18.765], [2.889, 1.087, 20.524], [4.036, 9.668, 18.512], [8.93, 8.093, 16.796], [1.424, 1.084, 21.922], [9.779, 6.311, 18.608], [5.401, 8.001, 18.214], [7.432, 5.607, 15.178], [-0.559, 4.99, 16.432], [2.137, 4.444, 17.888], [0.122, 6.339, 22.289], [4.206, 9.838, 15.166], [7.812, 6.337, 22.34], [4.003, 6.334, 20.813], [3.932, 6.279, 15.025], [5.373, 2.837, 22.284], [0.987, 2.352, 17.08], [9.396, 11.163, 16.467], [8.289, 6.037, 16.95], [6.768, 6.551, 18.196], [8.142, 1.084, 20.531], [0.168, 1.084, 20.342], [5.417, 1.084, 20.331], [7.836, 9.964, 17.115], [9.253, 6.338, 20.816], [6.562, 9.834, 18.628], [7.243, 10.412, 12.31], [7.263, 3.013, 15.35], [0.324, 1.455, 14.738], [6.341, 8.721, 16.426], [4.031, 7.68, 16.607], [9.408, 3.048, 14.511], [9.297, 9.839, 18.676], [0.394, 4.869, 14.088], [3.528, 1.204, 16.901]]}, "notes_on_the_results": {"known_limit": "Where our DFT code holds a lanthanide's 4f shell in the core, it uses pslibrary's PAW files with an added f projector. That projector was set by agreement with VASP, so a repeat in VASP isn't wholly independent. "}, "run_times": ["melt and quench of 2 cells with the learned potential PET-MAD, 64 runs (154 atoms): 2,975 to 7,373 s each on 4 vCPUs (AMD EPYC, Intel Xeon).", "r²SCAN relaxation in our DFT code, 128 runs (154 atoms): 126 to 710 s each on 16 vCPUs (AMD EPYC, Intel Xeon).", "HSE06 single point in our DFT code, 4 runs (154 atoms): 412 to 942 s each on 16 vCPUs (AMD EPYC, Intel Xeon)."]}